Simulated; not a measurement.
{"material": "amorphous Hf₆₆Y₃₄ oxynitride with 30% N", "family": "amorphous high-κ oxides", "design": {"base": "Hf", "second": "Y", "second_percent": 34, "third": null, "third_percent": 0, "fourth": null, "fourth_percent": 0, "nitrogen": 30}, "nominal_atomic_percent": {"Hf": 25.47, "N": 18.42, "O": 42.99, "Y": 13.12}, "method": "One cell of this glass, which learned potentials quenched from the melt and DFT then relaxed. One cell's values scatter about the glass's. Springs kept the hot anions from pairing. So fast a quench leaves more disorder than a real glass has, and the composition may really crystallise or unmix. VASP then calculated the cells in r²SCAN+rVV10 at one k-point, without spin. A cell counts as relaxed if no force is over 0.15 eV/Å. A learned potential proposes how the ions follow a strain or a field, and directions in which it slides are pinned. That can leave one cell's modulus a fifth too high. The moduli are Voigt's averages, an upper bound. Neighbours are counted within 1.32 times the cation's usual distance to its three nearest anions, and their means are over the cations. The mean bond length averages each kind of bond's median. The formation energy is from the elements' crystals and molecules, whose runs had their own cutoff and k-meshes, with no correction. The electrons' responses are plain r²SCAN's. The spectrum is of independent electrons on a finer mesh, with the empty bands raised by HSE06's shift. Tauc's line is fitted where α is 30,000 to 200,000 per cm, and no gap is given where it ends well below the cells' lowest transitions. The index is at 633 nm, from ε∞ in a finite field, with that spectrum's dispersion.", "check_against_measurements": {"summary": "Against measurements on dense films and bulk glasses of oxides and oxynitrides, this method's mean error, and its root-mean-square error in a change, were: density 1% low and 5% (45 cases); Young's modulus 18% low and 21% (29 cases); index 1% high and 3% (34 cases); dielectric constant κ 3% low and 37% (76 cases); Tauc gap 13% low and 23% (31 cases, and 1 with no value). Over amorphous materials of all sorts, they were 1% high and 2% for 50 bond lengths, and 1% high and 13% for 53 coordination numbers. No formation energy or thermal conductivity was compared.", "properties": {"density": {"bar": "met", "least_change_taken_as_resolved": "12%"}, "Young's modulus": {"bar": "missed, with an error in a change of 21% (23% among films), against a bar of 11% and 64% for predicting no change", "least_change_taken_as_resolved": "26%"}, "refractive index": {"bar": "missed, with an error in a change of 4.1% among films, against a bar of 3.5% and 19% for predicting no change", "least_change_taken_as_resolved": "7%"}, "dielectric constant κ": {"bar": "missed, with an error in a change of 37% (45% among films), against a bar of 15% and 90% for predicting no change", "least_change_taken_as_resolved": "57%"}, "Tauc gap": {"bar": "missed, with an error in a change of 23%, against a bar of 9% and 39% for predicting no change", "least_change_taken_as_resolved": "26%"}, "mean bond length": {"bar": "missed, with an error in a change of 2.7% among films, against a bar of 2% and 22% for predicting no change", "least_change_taken_as_resolved": "4%"}, "mean coordination number": {"bar": "missed, with an error in a change of 13% (15% among films), against a bar of 10% and 69% for predicting no change", "least_change_taken_as_resolved": "17%"}}}, "atoms_in_the_cell": {"Hf": 24, "N": 17, "O": 42, "Y": 13}, "density_g_per_cm3": 8.411, "youngs_modulus_gpa": 143.322, "mean_coordination": 6.216, "mean_bond_length_angstrom": 2.209, "formation_energy_ev_per_atom": -3.172, "bulk_modulus_gpa": 143.585, "shear_modulus_gpa": 53.733, "failures": [], "structure_from_the_learned_potential": {"cubic_cell_side_angstrom": 10.817, "positions_angstrom": {"Hf": [[0.766, 5.323, 6.475], [5.691, 1.877, 10.326], [9.11, 0.335, 5.562], [8.596, 9.407, 3.091], [9.258, 6.446, 0.764], [6.055, 7.053, 2.779], [0.314, 1.996, 8.144], [3.294, 7.112, 4.3], [4.087, 4.106, 4.469], [0.551, 4.995, 9.743], [6.876, 4.194, 1.783], [8.333, 4.198, 9.276], [3.555, 3.425, 7.621], [1.802, 1.583, 10.816], [1.565, 1.617, 5.227], [4.351, 10.091, 4.712], [8.876, 10.52, 8.791], [3.926, 1.73, 2.405], [9.137, 7.319, 8.169], [1.519, 7.112, 1.129], [3.753, 4.724, 0.139], [6.482, 1.928, 6.815], [7.015, 1.376, 3.429], [0.858, 9.358, 9.623]], "N": [[10.148, 9.425, 4.33], [0.168, 7.103, 10.313], [3.9, 2.696, 0.51], [0.033, 0.465, 9.849], [7.86, 0.18, 7.173], [5.038, 3.37, 6.162], [7.777, 2.008, 5.232], [10.228, 9.025, 8.165], [5.185, 0.537, 3.389], [2.336, 10.537, 4.857], [7.033, 3.377, 10.747], [2.649, 2.649, 3.746], [7.753, 5.95, 2.105], [9.731, 4.457, 0.1], [7.699, 8.848, 9.209], [1.586, 3.071, 9.363], [5.124, 5.951, 4.375]], "O": [[10.374, 6.988, 6.287], [1.811, 5.029, 0.665], [4.517, 8.5, 3.37], [2.083, 7.033, 5.905], [9.969, 5.239, 8.155], [8.191, 0.343, 1.999], [4.93, 1.816, 8.486], [2.454, 1.708, 7.13], [4.755, 9.031, 9.065], [0.074, 0.467, 6.699], [8.302, 2.937, 2.589], [0.125, 4.943, 4.47], [7.219, 3.683, 7.664], [2.658, 4.398, 6.057], [2.692, 10.787, 9.879], [10.704, 6.335, 2.213], [2.638, 0.384, 1.696], [10.599, 1.501, 4.264], [7.634, 0.814, 10.108], [5.805, 8.238, 1.029], [3.336, 7.1, 10.783], [0.531, 2.269, 1.395], [7.495, 7.924, 3.827], [5.504, 6.742, 7.848], [7.536, 10.45, 4.422], [5.275, 5.503, 1.166], [8.881, 8.52, 1.295], [5.242, 0.16, 6.371], [2.786, 5.422, 3.257], [8.176, 5.109, 5.012], [4.274, 4.701, 9.075], [9.4, 2.497, 8.933], [5.531, 3.185, 3.052], [1.49, 9.11, 0.772], [7.793, 7.365, 6.72], [0.189, 3.22, 6.464], [2.098, 9.042, 8.021], [1.925, 7.991, 3.028], [7.987, 6.219, 9.708], [4.309, 8.506, 6.083], [5.336, 0.261, 0.589], [1.797, 5.682, 8.209]], "Y": [[9.391, 6.647, 4.269], [6.374, 8.964, 7.257], [9.283, 2.073, 0.555], [7.2, 9.799, 0.402], [1.09, 4.154, 2.625], [3.842, 9.435, 0.482], [3.616, 10.682, 7.903], [0.701, 8.939, 6.248], [3.379, 7.23, 7.854], [9.359, 3.389, 4.688], [1.171, 10.021, 2.933], [6.492, 5.453, 6.293], [5.928, 7.046, 9.96]]}}, "structure_relaxed_by_dft": {"cubic_cell_side_angstrom": 10.783, "positions_angstrom": {"Hf": [[0.736, 5.258, 6.413], [5.682, 1.905, 10.274], [9.03, 0.329, 5.524], [8.527, 9.38, 3.052], [9.264, 6.47, 0.746], [5.991, 7.026, 2.714], [0.331, 1.928, 8.13], [3.255, 7.151, 4.288], [4.109, 4.073, 4.488], [0.603, 5.016, 9.72], [6.944, 4.185, 1.803], [8.342, 4.168, 9.25], [3.339, 3.497, 7.758], [1.784, 1.486, 0.013], [1.63, 1.867, 5.211], [4.286, 10.112, 4.682], [8.911, 10.505, 8.671], [3.929, 1.774, 2.355], [9.101, 7.293, 8.121], [1.605, 7.072, 1.372], [3.778, 4.782, 0.244], [6.383, 1.937, 6.795], [6.975, 1.388, 3.381], [0.879, 9.209, 9.659]], "N": [[10.039, 9.429, 4.346], [0.282, 7.058, 10.289], [3.96, 2.728, 0.492], [0.054, 0.436, 9.874], [7.764, 0.149, 7.108], [4.965, 3.408, 6.185], [7.691, 2.01, 5.201], [10.247, 8.941, 8.168], [5.144, 0.559, 3.368], [2.314, 10.669, 4.885], [7.08, 3.357, 10.731], [2.628, 2.757, 3.595], [7.788, 5.965, 2.099], [9.782, 4.438, 0.095], [7.713, 8.788, 9.102], [1.67, 2.998, 9.332], [5.035, 5.932, 4.356]], "O": [[10.374, 6.967, 6.235], [1.811, 4.998, 0.632], [4.444, 8.502, 3.254], [2.113, 6.859, 5.928], [10.015, 5.236, 8.103], [8.162, 0.345, 1.949], [4.844, 1.839, 8.467], [2.371, 1.676, 7.165], [4.76, 8.967, 9.007], [10.636, 0.381, 6.845], [8.347, 2.922, 2.597], [0.123, 4.897, 4.447], [7.214, 3.663, 7.648], [2.496, 4.08, 5.911], [2.675, 10.643, 9.895], [10.659, 6.324, 2.239], [2.658, 0.391, 1.692], [10.625, 1.508, 4.32], [7.633, 0.801, 9.987], [5.847, 8.221, 0.998], [3.381, 7.082, 0.137], [0.518, 2.171, 1.419], [7.432, 7.894, 3.776], [5.518, 6.744, 7.769], [7.457, 10.427, 4.358], [5.35, 5.507, 1.233], [8.901, 8.518, 1.236], [5.167, 0.162, 6.353], [2.679, 5.677, 2.935], [8.128, 5.09, 4.966], [4.342, 4.762, 9.155], [9.383, 2.464, 8.917], [5.555, 3.179, 3.049], [1.488, 9.046, 0.895], [7.799, 7.339, 6.624], [0.122, 3.166, 6.477], [2.094, 8.947, 8.008], [1.771, 8.121, 3.253], [7.992, 6.187, 9.671], [4.213, 8.454, 5.976], [5.346, 0.278, 0.566], [2.014, 5.347, 8.083]], "Y": [[9.338, 6.649, 4.253], [6.366, 8.935, 7.187], [9.257, 2.011, 0.527], [7.204, 9.778, 0.31], [1.003, 4.138, 2.517], [3.853, 9.393, 0.594], [3.582, 10.636, 7.911], [0.696, 8.916, 6.225], [3.396, 7.182, 7.788], [9.3, 3.367, 4.699], [1.091, 10.185, 2.982], [6.476, 5.416, 6.279], [5.915, 7.006, 9.886]]}}, "run_times": ["melt and quench on the learned potential PET-MAD-S 1.6 (with VASP's single points, to correct its pressure), 6 runs (96 to 101 atoms): 9,879 to 17,465 s each on 4 vCPUs (AMD EPYC).", "r²SCAN+rVV10 relaxation in VASP, 6 runs (96 to 101 atoms): 366 to 761 s each on 16 vCPUs (AMD EPYC, Intel Xeon).", "r²SCAN response to a field in VASP, 4 runs (101 atoms): 1,741 to 2,472 s each on 16 vCPUs (AMD EPYC, Intel Xeon).", "r²SCAN+rVV10 force constants in VASP, 4 runs (101 atoms): 807 to 977 s each on 16 vCPUs (AMD EPYC).", "r²SCAN+rVV10 elastic constants in VASP, 6 runs (96 to 101 atoms): 888 to 1,412 s each on 16 vCPUs (AMD EPYC, Intel Xeon).", "HSE06 levels in VASP, 4 runs (101 atoms): 336 to 464 s each on 16 vCPUs (AMD EPYC, Intel Xeon).", "r²SCAN optical spectrum in VASP, 4 runs (101 atoms): 485 to 883 s each on 16 vCPUs (AMD EPYC, Intel Xeon)."]}